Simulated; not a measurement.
{"series": "Ions by the loss of CH2Ph from MMe2(CH2Ph), in the gas", "what_changes": "the central atom, M", "about": "These values are gathered from the members' own records, and the series may have further members that aren't given here. A pair of members is compared in the methods that have both. The methods disagree on it if two put it in opposite orders, each by more than any stated margin, and it's otherwise too close to tell if one is within that margin. Signs are counted likewise. A percentage is null where the mean size is within the margin. Agreement between methods doesn't show that they're right.", "quantities": [{"quantity": "the threshold at 0 K of dissociative attachment, with the electron on what is lost, in eV", "methods_and_checks": ["A threshold is the least energy that an electron has to bring for the parts at rest, with no barrier or resonance calculated, and a negative one means that the step gives out energy. Single points in PySCF, in a triple-zeta basis with diffuse functions (quadruple zeta for CCSD(T)), on ωB97X-D3(BJ) structures, with a shared spin–orbit shift and, unless the value is vertical, zero-point energy. A member may never have been made. Each ion has the lowest form that any start reached. Other isomers weren't searched for, and may lie lower. Thresholds of attachment aren't checked against measurements."], "members": [{"member": "e⁻ + BMe2(CH2Ph) → BMe2 + CH2Ph⁻", "ωB97M-V": 3.11, "PBE0-D3(BJ)": 2.93, "r²SCAN-D4": 2.73, "B2GP-PLYP-D3(BJ)": 3.0, "CCSD(T)": 3.03}, {"member": "e⁻ + AlMe2(CH2Ph) → AlMe2 + CH2Ph⁻", "ωB97M-V": 2.27, "PBE0-D3(BJ)": 2.07, "r²SCAN-D4": 1.98, "B2GP-PLYP-D3(BJ)": 2.18, "CCSD(T)": 2.19}, {"member": "e⁻ + GaMe2(CH2Ph) → GaMe2 + CH2Ph⁻", "ωB97M-V": 1.87, "PBE0-D3(BJ)": 1.81, "r²SCAN-D4": 1.7, "B2GP-PLYP-D3(BJ)": 1.93}, {"member": "e⁻ + InMe2(CH2Ph) → InMe2 + CH2Ph⁻", "ωB97M-V": 1.4, "PBE0-D3(BJ)": 1.32, "r²SCAN-D4": 1.17, "B2GP-PLYP-D3(BJ)": 1.43}], "agreement": {"margin": 0.05, "all methods": {"on_each_member's_sign": {"agree": 4, "disagree": 0}, "on_each_pair's_order": {"agree": 6, "disagree": 0}}, "PBE0-D3(BJ) against ωB97M-V": {"on_each_member's_sign": {"agree": 4, "disagree": 0}, "on_each_pair's_order": {"agree": 6, "disagree": 0}, "mean_difference": -0.13, "mean_absolute_difference_as_percent_of_the_mean_size": 6.0, "mean_absolute_difference_in_changes_between_members_as_percent_of_their_mean_size": 9.4}, "r²SCAN-D4 against ωB97M-V": {"on_each_member's_sign": {"agree": 4, "disagree": 0}, "on_each_pair's_order": {"agree": 6, "disagree": 0}, "mean_difference": -0.268, "mean_absolute_difference_as_percent_of_the_mean_size": 12.4, "mean_absolute_difference_in_changes_between_members_as_percent_of_their_mean_size": 12.5}, "B2GP-PLYP-D3(BJ) against ωB97M-V": {"on_each_member's_sign": {"agree": 4, "disagree": 0}, "on_each_pair's_order": {"agree": 6, "disagree": 0}, "mean_difference": -0.0275, "mean_absolute_difference_as_percent_of_the_mean_size": 3.4, "mean_absolute_difference_in_changes_between_members_as_percent_of_their_mean_size": 11.4}, "CCSD(T) against ωB97M-V": {"on_each_member's_sign": {"agree": 2, "disagree": 0}, "on_each_pair's_order": {"agree": 1, "disagree": 0}, "mean_difference": -0.08, "mean_absolute_difference_as_percent_of_the_mean_size": 3.0, "mean_absolute_difference_in_changes_between_members_as_percent_of_their_mean_size": 0.0}}}, {"quantity": "the threshold at 0 K of dissociative ionisation, in eV", "methods_and_checks": ["A threshold is the least energy that an electron has to bring for the parts at rest, with no barrier or resonance calculated, and a negative one means that the step gives out energy. Single points in PySCF, in a triple-zeta basis with diffuse functions (quadruple zeta for CCSD(T)), on ωB97X-D3(BJ) structures, with a shared spin–orbit shift and, unless the value is vertical, zero-point energy. A member may never have been made. Each ion has the lowest form that any start reached. Other isomers weren't searched for, and may lie lower. The check that follows covers only the members that are marked as within it. On 16 measured thresholds of dissociative ionisation (of halomethanes, three hydrides and three carbonyls), ωB97M-V is off by a mean of 0.25 eV (2.1%), which passes the limit of 3% that was set beforehand, as do its trends."], "members": [{"member": "e⁻ + BMe2(CH2Ph) → BMe2⁺ + CH2Ph + 2 e⁻", "note": "In the reference determinant of B2GP-PLYP-D3(BJ), CH2Ph is a mixture of spins (⟨S²⟩ is 0.95, against 0.75 for a pure doublet), which makes B2GP-PLYP-D3(BJ) less sure.", "ωB97M-V": 9.84, "PBE0-D3(BJ)": 9.82, "r²SCAN-D4": 9.63, "B2GP-PLYP-D3(BJ)": 9.97, "CCSD(T)": 10.0}, {"member": "e⁻ + AlMe2(CH2Ph) → AlMe2⁺ + CH2Ph + 2 e⁻", "note": "In the reference determinant of B2GP-PLYP-D3(BJ), CH2Ph is a mixture of spins (⟨S²⟩ is 0.95, against 0.75 for a pure doublet), which makes B2GP-PLYP-D3(BJ) less sure.", "ωB97M-V": 9.14, "PBE0-D3(BJ)": 9.08, "r²SCAN-D4": 9.02, "B2GP-PLYP-D3(BJ)": 9.26, "CCSD(T)": 9.27}, {"member": "e⁻ + GaMe2(CH2Ph) → GaMe2⁺ + CH2Ph + 2 e⁻", "note": "In the reference determinant of B2GP-PLYP-D3(BJ), CH2Ph is a mixture of spins (⟨S²⟩ is 0.95, against 0.75 for a pure doublet), which makes B2GP-PLYP-D3(BJ) less sure.", "ωB97M-V": 8.62, "PBE0-D3(BJ)": 8.54, "r²SCAN-D4": 8.49, "B2GP-PLYP-D3(BJ)": 8.78}, {"member": "e⁻ + InMe2(CH2Ph) → InMe2⁺ + CH2Ph + 2 e⁻", "note": "In the reference determinant of B2GP-PLYP-D3(BJ), CH2Ph is a mixture of spins (⟨S²⟩ is 0.95, against 0.75 for a pure doublet), which makes B2GP-PLYP-D3(BJ) less sure.", "ωB97M-V": 8.09, "PBE0-D3(BJ)": 7.94, "r²SCAN-D4": 7.86, "B2GP-PLYP-D3(BJ)": 8.19}], "agreement": {"margin": 0.05, "all methods": {"on_each_member's_sign": {"agree": 4, "disagree": 0}, "on_each_pair's_order": {"agree": 6, "disagree": 0}}, "PBE0-D3(BJ) against ωB97M-V": {"on_each_member's_sign": {"agree": 4, "disagree": 0}, "on_each_pair's_order": {"agree": 6, "disagree": 0}, "mean_difference": -0.0775, "mean_absolute_difference_as_percent_of_the_mean_size": 0.9, "mean_absolute_difference_in_changes_between_members_as_percent_of_their_mean_size": 7.1}, "r²SCAN-D4 against ωB97M-V": {"on_each_member's_sign": {"agree": 4, "disagree": 0}, "on_each_pair's_order": {"agree": 6, "disagree": 0}, "mean_difference": -0.172, "mean_absolute_difference_as_percent_of_the_mean_size": 1.9, "mean_absolute_difference_in_changes_between_members_as_percent_of_their_mean_size": 7.1}, "B2GP-PLYP-D3(BJ) against ωB97M-V": {"on_each_member's_sign": {"agree": 4, "disagree": 0}, "on_each_pair's_order": {"agree": 6, "disagree": 0}, "mean_difference": 0.127, "mean_absolute_difference_as_percent_of_the_mean_size": 1.4, "mean_absolute_difference_in_changes_between_members_as_percent_of_their_mean_size": 3.3}, "CCSD(T) against ωB97M-V": {"on_each_member's_sign": {"agree": 2, "disagree": 0}, "on_each_pair's_order": {"agree": 1, "disagree": 0}, "mean_difference": 0.145, "mean_absolute_difference_as_percent_of_the_mean_size": 1.5, "mean_absolute_difference_in_changes_between_members_as_percent_of_their_mean_size": 4.3}}}, {"quantity": "the threshold at 0 K of dissociative attachment, with the electron on what remains, in eV", "methods_and_checks": ["A threshold is the least energy that an electron has to bring for the parts at rest, with no barrier or resonance calculated, and a negative one means that the step gives out energy. Single points in PySCF, in a triple-zeta basis with diffuse functions (quadruple zeta for CCSD(T)), on ωB97X-D3(BJ) structures, with a shared spin–orbit shift and, unless the value is vertical, zero-point energy. A member may never have been made. Each ion has the lowest form that any start reached. Other isomers weren't searched for, and may lie lower. Thresholds of attachment aren't checked against measurements."], "members": [{"member": "e⁻ + BMe2(CH2Ph) → BMe2⁻ + CH2Ph", "note": "In the reference determinant of B2GP-PLYP-D3(BJ), CH2Ph is a mixture of spins (⟨S²⟩ is 0.95, against 0.75 for a pure doublet), which makes B2GP-PLYP-D3(BJ) less sure.", "ωB97M-V": 3.92, "PBE0-D3(BJ)": 3.86, "r²SCAN-D4": 3.67, "B2GP-PLYP-D3(BJ)": 4.02, "CCSD(T)": 3.77}, {"member": "e⁻ + AlMe2(CH2Ph) → AlMe2⁻ + CH2Ph", "note": "In the reference determinant of B2GP-PLYP-D3(BJ), CH2Ph is a mixture of spins (⟨S²⟩ is 0.95, against 0.75 for a pure doublet), which makes B2GP-PLYP-D3(BJ) less sure.", "ωB97M-V": 2.22, "PBE0-D3(BJ)": 2.11, "r²SCAN-D4": 2.04, "B2GP-PLYP-D3(BJ)": 2.35, "CCSD(T)": 2.11}, {"member": "e⁻ + GaMe2(CH2Ph) → GaMe2⁻ + CH2Ph", "note": "In the reference determinant of B2GP-PLYP-D3(BJ), CH2Ph is a mixture of spins (⟨S²⟩ is 0.95, against 0.75 for a pure doublet), which makes B2GP-PLYP-D3(BJ) less sure.", "ωB97M-V": 1.76, "PBE0-D3(BJ)": 1.74, "r²SCAN-D4": 1.6, "B2GP-PLYP-D3(BJ)": 1.97}, {"member": "e⁻ + InMe2(CH2Ph) → InMe2⁻ + CH2Ph", "note": "In the reference determinant of B2GP-PLYP-D3(BJ), CH2Ph is a mixture of spins (⟨S²⟩ is 0.95, against 0.75 for a pure doublet), which makes B2GP-PLYP-D3(BJ) less sure.", "ωB97M-V": 1.04, "PBE0-D3(BJ)": 0.98, "r²SCAN-D4": 0.79, "B2GP-PLYP-D3(BJ)": 1.17}], "agreement": {"margin": 0.05, "all methods": {"on_each_member's_sign": {"agree": 4, "disagree": 0}, "on_each_pair's_order": {"agree": 6, "disagree": 0}}, "PBE0-D3(BJ) against ωB97M-V": {"on_each_member's_sign": {"agree": 4, "disagree": 0}, "on_each_pair's_order": {"agree": 6, "disagree": 0}, "mean_difference": -0.0625, "mean_absolute_difference_as_percent_of_the_mean_size": 2.8, "mean_absolute_difference_in_changes_between_members_as_percent_of_their_mean_size": 3.0}, "r²SCAN-D4 against ωB97M-V": {"on_each_member's_sign": {"agree": 4, "disagree": 0}, "on_each_pair's_order": {"agree": 6, "disagree": 0}, "mean_difference": -0.21, "mean_absolute_difference_as_percent_of_the_mean_size": 9.4, "mean_absolute_difference_in_changes_between_members_as_percent_of_their_mean_size": 3.7}, "B2GP-PLYP-D3(BJ) against ωB97M-V": {"on_each_member's_sign": {"agree": 4, "disagree": 0}, "on_each_pair's_order": {"agree": 6, "disagree": 0}, "mean_difference": 0.142, "mean_absolute_difference_as_percent_of_the_mean_size": 6.4, "mean_absolute_difference_in_changes_between_members_as_percent_of_their_mean_size": 3.6}, "CCSD(T) against ωB97M-V": {"on_each_member's_sign": {"agree": 2, "disagree": 0}, "on_each_pair's_order": {"agree": 1, "disagree": 0}, "mean_difference": -0.13, "mean_absolute_difference_as_percent_of_the_mean_size": 4.2, "mean_absolute_difference_in_changes_between_members_as_percent_of_their_mean_size": 2.4}}}]}